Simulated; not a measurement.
{"formula": "VW2MnB4", "space_group": "Pmm2", "property": "magnetic ground state among collinear orders", "method": {"name": "r²SCAN", "program": "dft", "known_error": "On metals of V to Ni other than oxides and halides in our tests, it told rightly whether a magnet has a net moment or is an antiferromagnet in 82 of 96, made strong magnets' net moments 14% too large on average, and gave moments to 13 of 22 that have no magnetic order. Its competing phases and elements may have used any of our builds. Put on one zero, their energies agreed within 0.13 meV per atom in nine of ten, but about one magnetic run in fifty ended in another state."}, "notes": ["The moments are spins alone, and a site's is that within a sphere whose radius is about 0.4 of its atom's shortest bond.", "A label such as B2 counts that element's sites, in the structure's order.", "The values with spin–orbit coupling rest on a further run, with no atom moved and the spins started along c. All the others leave it out.", "The polarisation is averaged over about 0.1 eV.", "Moments that are too large can reverse the polarisation's sign, as they do in iron.", "In our tests r²SCAN made most magnetic metals' net moments too large, a few by over half. A weak moment can be several times too large, and even a large one may not be real."], "caution": "Some of these results are doubtful; see the notes after them.", "values": {"magnetic_order": "ferromagnetic", "kind_of_order_is_decided_in_this_method": true, "net_moment_μB_per_formula_unit": 2.68, "magnetisation_T": 0.41, "site_moments_μB": {"Mn": 2.57, "B2": -0.05}, "spin_polarisation_at_fermi_level_percent": 8, "with_spin_orbit": {"sizes_of_spin_moments_μB": {"Mn": 2.56}, "net_spin_moment_μB_per_formula_unit": 2.67}, "without_it_on_the_same_k_points": {"sizes_of_spin_moments_μB": {"Mn": 2.57}, "net_spin_moment_μB_per_formula_unit": 2.68}, "list_of_orders": [{"order": "parallel spins", "energy_meV_per_magnetic_atom": 0}, {"order": "spins opposed in none of the Mn–Mn pairs at 3.02 Å, none at 3.11 Å and all at 8.17 Å", "energy_meV_per_magnetic_atom": 7.5}, {"order": "spins opposed in half of the Mn–Mn pairs at 3.02 Å, none at 3.11 Å and none at 8.17 Å", "energy_meV_per_magnetic_atom": 30}, {"order": "spins opposed in none of the Mn–Mn pairs at 3.02 Å, half at 3.11 Å and none at 8.17 Å", "energy_meV_per_magnetic_atom": 79}, {"order": "spins opposed in all of the Mn–Mn pairs at 3.02 Å, none at 3.11 Å and none at 8.17 Å", "energy_meV_per_magnetic_atom": 88}]}, "structure": {"cell": {"a": 3.025, "b": 3.112, "c": 8.174}, "sites": [["V", "1a", 0, 0, 0], ["W", "1b", 0, 0.5, 0.4871], ["W", "1d", 0.5, 0.5, 0.7913], ["Mn", "1c", 0.5, 0, 0.2735], ["B", "1a", 0, 0, 0.7023], ["B", "1b", 0, 0.5, 0.2031], ["B", "1c", 0.5, 0, 0.5721], ["B", "1d", 0.5, 0.5, 0.0794]], "relaxed_in": "r²SCAN", "starting_structure": "a calculated one, made by putting other elements into a structure from the Materials Project or the Crystallography Open Database and relaxing it with the learned potential PET-OMat"}, "ground_state": {"method": "r²SCAN", "program": "dft", "energy_above_hull_meV_per_atom": 18}, "notes_on_the_results": {"notes": ["By their coarse meshes of k-points, the list's energies can be several meV off.", "This is the lowest state found from 16 collinear starts. The list's distances and energies, per Mn, are from rougher runs with fewer k-points, on the structure relaxed from parallel spins. With the two compared states relaxed and with the full k-points, the best other state lies 5.5 meV per Mn higher. The list leaves out further states, from +95 up."]}}